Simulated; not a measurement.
{"formula": "CdGeP2", "space_group": "I-42d", "property": "an insulator's gap by self-consistent GW, the same whatever the starting functional", "method": {"name": "QSGW, starting from the crystal as relaxed in r²SCAN", "program": "VASP 6.6.1; our DFT code", "as_run": ["QSGW, by VASP on top of our DFT code's G₀W₀, on the structure that r²SCAN relaxed in our DFT code, without spin–orbit coupling or phonons. Starting from HSE06, the levels and orbitals are iterated in both G and the screening."], "by_quantity": ["band gap, least direct gap: QSGW"], "in_general": "Quasiparticle self-consistent GW iterates the levels and orbitals until they reproduce themselves, so it doesn't depend on the starting functional. Its screening lacks the attraction between electrons and holes and is too weak, so its gaps were 0.55 eV wider than measured ones on average over 154 crystals (Großmann and colleagues, 2025). Spin–orbit coupling and phonons, which both narrow gaps, are left out. Our DFT code calculates the first step and VASP the further cycles. Our own scripts extrapolate the first step in plane waves and k-points, add the cycles' change, corrected for their coarse mesh, and interpolate onto denser bands."}, "notes": ["QSGW, by VASP on top of our DFT code's G₀W₀, on the structure that r²SCAN relaxed in our DFT code, without spin–orbit coupling or phonons. Starting from HSE06, the levels and orbitals are iterated in both G and the screening."], "structure": {"cell": {"a": 5.76, "c": 10.828}, "sites": [["Cd", "4a", 0, 0, 0], ["Ge", "4b", 0, 0, 0.5], ["P", "8d", 0.2834, 0.25, 0.125]], "relaxed_in": "r²SCAN", "starting_structure": "a measured one from the Crystallography Open Database"}, "values": {"band_gap_by_QSGW_in_eV": 1.83, "least_direct_gap_by_QSGW_in_eV": 1.83}, "notes_on_the_results": {"notes": ["Band gap by QSGW: 1.83 eV, direct, at Γ.", "Between the two edge states HSE06 gives a gap of 1.68 eV, one step of GW from it gives 1.82 and QSGW gives 1.83."], "on_the_method": {"caveats": ["The numerical error is about ±0.09 eV, its largest part from the first step's extrapolations."], "uncertainty_of_the_calculation": {"band gap": "0.09 eV"}}}, "run_times": {"this_calculation": ["Our DFT code, G₀W₀@HSE06 quasiparticle energies with their ground state (8 atoms, 32 k-points, 452 bands, 100 eV screening cutoff): 5.3 min on 4 vCPUs (AMD EPYC).", "Our DFT code, G₀W₀@HSE06 quasiparticle energies with their ground state (8 atoms, 4×4×4 k-mesh, 452 bands, 100 eV screening cutoff): 4.0 min on 16 vCPUs (AMD EPYC).", "Our DFT code, G₀W₀@r²SCAN quasiparticle energies with their ground state, 4 runs (8 atoms, 4 k-points): from 14 s (452 bands, 100 eV screening cutoff) to 12 min (1,754 bands, 260 eV screening cutoff) on 4 vCPUs (AMD EPYC), summing to 14 min.", "Our DFT code, r²SCAN single point with band energies (8 atoms, 75 k-points, bands at 8 k-points): 7 s on 4 vCPUs (Intel Xeon)."]}}